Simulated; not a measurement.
{"material": "amorphous SiO₂/largely crystalline HfO₂ with an oxide layer of 75% Dy and 25% Y", "family": "dipole layers between amorphous silica and largely crystalline hafnia", "design": {"dopant": "Y", "codopant": "Dy", "share": 75}, "added_cations_1e14_per_cm2": {"Dy": 5.44, "Y": 1.81}, "method": "Learned potentials made this structure. NEP89 quenched the two films, and PET-MAD relaxed them, and then, with every mass set to 25 u, melted the middle of the stack at 5000 K, held it at 3200 K for 4.5 ps, cooled it to 1400 K in 9 ps and then to 100 K, and relaxed it. r²SCAN in our DFT code at 500 eV (PAW, Γ point, dipole correction) then relaxed it for up to 12 steps, towards 0.12 eV/Å. Atoms tagged 0 stayed where the potentials put them, and those tagged 2 moved as one body. The undoped stacks' and crystalline oxides' values were calculated beforehand in our DFT code, with the same PAW files. A threshold shift is the vacuum step of a blank, which is the same stack with a layer of HfO₂, less this stack's. The learned potential is poor for open 4f shells, so it melted Y in place of Dy, and only the DFT relaxation tells the two apart. There Dy is trivalent, with its 4f electrons held in the core, so their levels are left out of the gap.", "check_against_measurements": "This method missed its check: for six elements, differences between mean shifts were 0.32 V off, where 0.25 was allowed and predicting no change gives 0.44. That supports a large change's direction, and not its size. The other quantities are unchecked. Measured with Dy alone, in other stacks: about −0.25 V from a 1 nm cap, of which an unknown share reached the interface (Van Elshocht et al., Journal of Vacuum Science and Technology B 27, 209, 2009). Measured with Y alone, in other stacks: −0.14 V for 0.1 nm of its oxide, and −0.22 V for 0.7 nm (Zheng et al., IEEE Transactions on Electron Devices, 2022).", "limits": "There is no silicon channel, gate metal or fixed charge, and the layer was put at the interface by hand. The potentials have no explicit long-range electrostatics. PET-MAD's energies favour large dipoles more than r²SCAN's do, so it probably exaggerates differences between layers. The slab's free faces can set its gap. The melt's height is fixed by an assumed volume for each oxide, which the added thickness mostly repeats.", "note": "This is one small glass. Its step scatters from glass to glass by 0.6 to 1.2 V, depending on the layer, so only the mean of many is a prediction. A state's shares are as our DFT code divides it among the atoms, and another division would give other shares.", "caution": "Some of these results are doubtful; see the notes after them.", "zero_of_the_shifts": "The blank only adds HfO₂ to HfO₂, which should shift nothing, yet its vacuum step lies 0.26 ± 0.05 V from that of the stack with no layer, for an unknown cause. So the zero of these shifts is unsure by about that much, and those from the blank were mostly more negative than the measured ones.", "threshold_shift_of_all_cells_V": {"mean": -0.321, "standard_error": 0.068, "cells": 128, "mean_from_the_stack_with_no_layer": -0.056}, "r2SCAN": {"vacuum_step_hafnia_less_silica_eV": -1.051, "slab_gap_eV": 4.401, "highest_filled_state_shares": {"Si": 0.0, "O": 0.95, "Hf": 0.04, "Dy": 0.0, "Y": 0.0}, "lowest_empty_state_shares": {"Si": 0.0, "O": 0.39, "Hf": 0.59, "Dy": 0.01, "Y": 0.01}, "threshold_shift_V": -0.345, "largest_force_left_eV_per_angstrom": 0.212, "dopants": {"Dy": {"effective_coordination_number": 5.0, "oxygen_bond_angstrom": 2.257, "share_of_its_oxygens_on_Si": 0.78, "share_of_its_oxygens_on_Hf": 0.22}, "Y": {"effective_coordination_number": 4.62, "oxygen_bond_angstrom": 2.242, "share_of_its_oxygens_on_Si": 0.3, "share_of_its_oxygens_on_Hf": 0.6}}, "Si_O_Si_bridges": 38, "oxygens_on_one_Si": 21, "O_O_bonds": 0}, "structure_from_the_learned_potentials": {"cell_angstrom": [10.5, 10.5, 29.0], "elements": "Si O O Si O O O O O O O O O O Si O O O O Si O Si O Si O O O Si O O Si O Si Si O O O O O Si O O Si Si Si Si Si O O O O O O Si Si O O O Si Si Si Si O O O O O O Si Si O O O O Hf O O Hf Hf O O Hf O O O O O Hf Hf O O Hf Hf O O Hf O O O O O Hf O O O Hf Hf Hf O O Hf O O O Hf O O O O O O O O Hf O Hf Hf Hf Hf O O O O O O O O Hf Hf Hf Hf O O O O Dy Dy O O Y O Dy O O O Dy Dy O O Y O O Dy O", "tags": "10011111001101001000000010101101100110010001010000011001001111001111100122122122222111111222112121112121222112121222112211221121211122121222111111111111111111111111", "positions_angstrom": [[5.204, 5.162, 9.907], [6.033, 1.217, 6.328], [3.886, 8.082, 8.644], [4.951, 6.833, 18.688], [0.815, 2.248, 11.619], [8.232, 6.695, 12.579], [10.173, 0.826, 9.604], [3.662, 5.066, 10.417], [4.447, 2.524, 8.055], [1.002, 2.716, 5.291], [3.373, 6.797, 19.015], [7.457, 1.664, 10.78], [8.086, 0.843, 8.014], [1.613, 7.866, 9.881], [3.244, 1.565, 8.584], [6.092, 9.52, 7.86], [10.028, 4.906, 13.32], [9.304, 9.105, 8.063], [6.905, 5.936, 6.057], [1.547, 9.244, 5.895], [5.449, 5.414, 8.307], [9.769, 4.477, 8.524], [0.288, 3.91, 7.424], [2.596, 6.413, 6.018], [7.411, 4.781, 14.086], [10.462, 9.365, 5.616], [8.321, 9.718, 10.303], [6.982, 0.121, 7.03], [1.544, 5.767, 15.156], [8.585, 10.14, 19.08], [2.14, 1.703, 5.906], [8.666, 3.419, 9.193], [2.679, 4.89, 14.448], [4.805, 9.402, 8.831], [7.857, 9.764, 5.962], [6.089, 3.795, 10.168], [3.109, 9.022, 11.792], [8.753, 5.523, 7.834], [1.642, 5.239, 5.42], [5.572, 1.656, 13.482], [5.622, 3.816, 6.156], [9.032, 7.354, 5.999], [8.516, 5.862, 6.27], [7.845, 0.782, 12.113], [4.952, 2.414, 6.504], [0.111, 0.883, 11.16], [9.152, 8.893, 6.428], [4.192, 6.049, 5.999], [2.104, 0.169, 5.354], [2.278, 7.878, 5.313], [9.487, 4.816, 5.409], [2.979, 1.803, 10.135], [0.838, 9.963, 11.464], [5.515, 5.344, 6.671], [2.284, 7.912, 8.395], [5.329, 9.398, 10.422], [2.138, 6.531, 7.573], [2.01, 1.713, 7.542], [8.972, 10.398, 9.01], [1.61, 8.556, 11.381], [8.496, 5.11, 12.888], [7.597, 3.262, 10.397], [3.814, 0.082, 8.422], [1.738, 9.137, 7.499], [0.163, 5.046, 9.752], [9.445, 0.938, 12.348], [5.942, 6.318, 10.842], [7.287, 9.864, 12.652], [4.641, 9.413, 11.937], [0.465, 4.179, 5.834], [3.65, 2.209, 5.557], [5.396, 8.287, 12.829], [7.295, 10.114, 23.642], [2.047, 3.103, 23.66], [7.463, 8.462, 19.443], [2.048, 10.107, 23.648], [4.491, 6.6, 23.709], [1.77, 8.373, 19.513], [5.92, 3.103, 22.168], [9.735, 3.107, 23.706], [7.295, 3.11, 23.636], [0.675, 10.108, 22.176], [9.737, 6.61, 23.7], [6.082, 10.121, 19.961], [3.04, 9.601, 18.618], [5.618, 8.274, 18.244], [3.577, 3.982, 18.621], [4.396, 3.192, 17.056], [7.136, 4.992, 19.513], [2.047, 6.61, 23.658], [4.491, 3.098, 23.704], [0.677, 3.109, 22.185], [1.977, 4.807, 19.453], [6.295, 1.255, 17.75], [10.06, 4.858, 21.89], [7.376, 1.738, 15.908], [2.084, 8.355, 21.696], [0.735, 10.067, 20.097], [4.346, 9.507, 16.079], [1.006, 3.056, 19.992], [7.332, 8.357, 21.691], [9.752, 6.34, 18.066], [10.058, 8.359, 21.884], [0.918, 6.562, 20.087], [2.087, 4.86, 21.703], [8.59, 8.358, 23.273], [3.339, 1.35, 23.281], [7.264, 1.328, 19.551], [6.339, 3.528, 16.279], [7.333, 4.865, 21.687], [0.169, 1.353, 19.305], [4.49, 10.1, 23.706], [5.897, 6.614, 20.062], [9.736, 10.108, 23.699], [8.586, 1.358, 23.27], [7.33, 1.358, 21.684], [8.293, 8.01, 17.644], [5.738, 5.633, 17.854], [10.059, 1.361, 21.886], [4.804, 1.351, 21.884], [5.619, 1.072, 14.984], [0.374, 8.142, 18.058], [4.809, 4.854, 21.893], [3.339, 8.35, 23.282], [6.344, 3.159, 19.967], [4.714, 10.219, 17.888], [8.587, 4.858, 23.273], [9.562, 9.502, 17.023], [5.921, 10.104, 22.174], [8.949, 2.244, 19.165], [7.893, 10.222, 15.974], [0.39, 0.602, 17.452], [2.083, 1.362, 21.696], [4.807, 8.352, 21.891], [0.715, 5.029, 18.004], [7.297, 6.609, 23.652], [6.286, 6.928, 15.188], [0.678, 6.608, 22.181], [5.926, 6.604, 22.178], [3.342, 4.851, 23.286], [7.29, 5.43, 16.086], [3.419, 3.953, 15.568], [2.019, 3.966, 13.21], [8.241, 4.832, 17.897], [1.069, 7.351, 12.299], [7.289, 8.121, 11.225], [1.635, 5.306, 11.228], [4.77, 2.956, 13.104], [7.186, 1.798, 13.265], [0.077, 6.991, 14.43], [9.102, 2.371, 15.369], [6.18, 9.1, 14.921], [9.176, 6.232, 15.99], [8.18, 4.089, 11.678], [0.288, 9.066, 15.489], [5.622, 5.974, 13.16], [0.072, 2.672, 13.815], [8.489, 6.603, 19.74], [3.586, 1.375, 17.196], [2.085, 0.099, 15.944], [1.794, 1.304, 14.23], [4.722, 0.433, 12.602], [2.924, 2.054, 12.271], [3.658, 5.872, 13.638]]}, "structure_after_r2SCAN": {"cell_angstrom": [10.5, 10.5, 29.0], "elements": "Si O O Si O O O O O O O O O O Si O O O O Si O Si O Si O O O Si O O Si O Si Si O O O O O Si O O Si Si Si Si Si O O O O O O Si Si O O O Si Si Si Si O O O O O O Si Si O O O O Hf O O Hf Hf O O Hf O O O O O Hf Hf O O Hf Hf O O Hf O O O O O Hf O O O Hf Hf Hf O O Hf O O O Hf O O O O O O O O Hf O Hf Hf Hf Hf O O O O O O O O Hf Hf Hf Hf O O O O Dy Dy O O Y O Dy O O O Dy Dy O O Y O O Dy O", "tags": "10011111001101001000000010101101100110010001010000011001001111001111100122122122222111111222112121112121222112121222112211221121211122121222111111111111111111111111", "positions_angstrom": [[5.196, 5.03, 9.853], [6.033, 1.217, 6.328], [3.886, 8.082, 8.644], [4.99, 6.667, 18.2], [0.868, 2.287, 11.502], [8.363, 6.655, 12.454], [10.241, 0.808, 9.515], [3.671, 4.917, 10.373], [4.447, 2.524, 8.055], [1.002, 2.716, 5.291], [3.416, 6.583, 18.534], [7.425, 1.619, 10.746], [8.086, 0.843, 8.014], [1.593, 7.871, 9.843], [3.244, 1.565, 8.584], [6.092, 9.52, 7.86], [10.205, 4.87, 12.967], [9.304, 9.105, 8.063], [6.905, 5.936, 6.057], [1.547, 9.244, 5.895], [5.449, 5.414, 8.307], [9.769, 4.477, 8.524], [0.288, 3.91, 7.424], [2.596, 6.413, 6.018], [7.632, 4.56, 13.847], [10.462, 9.365, 5.616], [8.329, 9.853, 10.376], [6.982, 0.121, 7.03], [1.695, 5.8, 14.992], [8.591, 9.964, 18.614], [2.14, 1.703, 5.906], [8.696, 3.332, 9.077], [2.795, 4.942, 14.231], [4.805, 9.402, 8.831], [7.857, 9.764, 5.962], [6.096, 3.668, 9.995], [3.16, 9.039, 11.712], [8.753, 5.523, 7.834], [1.642, 5.239, 5.42], [5.627, 1.713, 13.229], [5.622, 3.816, 6.156], [9.032, 7.354, 5.999], [8.516, 5.862, 6.27], [7.955, 0.505, 11.865], [4.952, 2.414, 6.504], [0.201, 0.903, 11.064], [9.152, 8.893, 6.428], [4.192, 6.049, 5.999], [2.104, 0.169, 5.354], [2.278, 7.878, 5.313], [9.487, 4.816, 5.409], [2.956, 1.758, 10.115], [0.898, 9.975, 11.391], [5.515, 5.344, 6.671], [2.284, 7.912, 8.395], [5.396, 9.382, 10.37], [2.138, 6.531, 7.573], [2.01, 1.713, 7.542], [8.995, 10.419, 8.991], [1.663, 8.573, 11.321], [8.638, 5.057, 12.653], [7.602, 3.174, 10.262], [3.814, 0.082, 8.422], [1.738, 9.137, 7.499], [0.123, 5.072, 9.751], [9.5, 0.928, 12.207], [5.974, 6.152, 10.8], [7.447, 9.633, 12.598], [4.701, 9.374, 11.879], [0.465, 4.179, 5.834], [3.65, 2.209, 5.557], [5.46, 8.187, 12.649], [7.33, 9.978, 23.123], [2.082, 2.967, 23.141], [7.457, 8.286, 18.927], [2.082, 9.971, 23.129], [4.526, 6.464, 23.19], [1.793, 8.23, 18.987], [5.955, 2.967, 21.649], [9.77, 2.971, 23.187], [7.33, 2.974, 23.117], [0.71, 9.972, 21.657], [9.771, 6.474, 23.181], [6.064, 9.973, 19.432], [2.976, 9.315, 17.84], [5.591, 8.109, 17.718], [3.681, 3.759, 18.113], [4.589, 2.919, 16.58], [7.174, 4.846, 19.047], [2.082, 6.474, 23.139], [4.526, 2.962, 23.185], [0.712, 2.973, 21.666], [2.116, 4.634, 18.93], [6.242, 1.155, 17.286], [10.095, 4.722, 21.371], [7.448, 1.652, 15.428], [2.118, 8.219, 21.177], [0.813, 9.927, 19.583], [4.623, 9.488, 15.556], [1.052, 2.938, 19.499], [7.367, 8.221, 21.172], [9.898, 6.157, 17.722], [10.093, 8.223, 21.365], [0.92, 6.407, 19.538], [2.121, 4.724, 21.184], [8.625, 8.222, 22.754], [3.374, 1.214, 22.762], [7.273, 1.188, 19.048], [6.577, 3.424, 16.083], [7.368, 4.729, 21.168], [0.212, 1.248, 18.859], [4.525, 9.964, 23.187], [5.927, 6.518, 19.579], [9.771, 9.972, 23.18], [8.621, 1.222, 22.751], [7.365, 1.222, 21.165], [8.222, 7.871, 17.091], [5.853, 5.493, 17.432], [10.094, 1.225, 21.367], [4.838, 1.215, 21.366], [5.371, 1.573, 14.792], [0.343, 8.019, 17.603], [4.844, 4.718, 21.374], [3.374, 8.214, 22.763], [6.372, 3.015, 19.48], [4.748, 10.088, 17.416], [8.622, 4.722, 22.754], [9.546, 9.415, 16.642], [5.956, 9.968, 21.655], [8.967, 2.068, 18.673], [7.925, 10.161, 15.598], [0.408, 0.493, 17.028], [2.118, 1.227, 21.177], [4.842, 8.216, 21.372], [0.835, 4.833, 17.51], [7.332, 6.473, 23.133], [6.287, 6.577, 14.817], [0.712, 6.472, 21.662], [5.961, 6.468, 21.66], [3.377, 4.715, 22.767], [7.445, 5.261, 15.783], [3.762, 4.049, 15.186], [2.096, 3.912, 13.113], [8.422, 4.67, 17.578], [1.136, 7.351, 12.208], [7.289, 7.97, 11.128], [1.639, 5.266, 11.228], [5.021, 3.055, 12.627], [7.246, 1.484, 13.21], [0.163, 6.952, 14.205], [9.197, 2.332, 15.164], [6.412, 8.709, 14.663], [9.32, 6.072, 15.661], [8.184, 4.098, 11.456], [0.275, 9.001, 15.107], [5.604, 5.49, 12.928], [0.176, 2.665, 13.67], [8.511, 6.524, 19.29], [3.561, 1.196, 16.84], [2.108, -0.082, 15.631], [1.856, 1.254, 13.993], [4.808, 0.424, 12.472], [2.986, 2.078, 12.196], [3.607, 5.896, 13.214]]}, "notes_on_the_results": {"known_limit": "Where our DFT code holds a lanthanide's 4f shell in the core, it uses pslibrary's PAW files with an added f projector. That projector was set by agreement with VASP, so a repeat in VASP isn't wholly independent. "}, "run_times": ["melt and quench of 2 cells with the learned potential PET-MAD, 64 runs (164 atoms): 2,912 to 4,964 s each on 4 vCPUs (AMD EPYC, Intel Xeon).", "r²SCAN relaxation in our DFT code, 128 runs (164 atoms): 131 to 1,145 s each on 16 vCPUs (AMD EPYC, Intel Xeon).", "HSE06 single point in our DFT code, 4 runs (164 atoms): 548 to 1,209 s each on 16 vCPUs (AMD EPYC, Intel Xeon)."]}